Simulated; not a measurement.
{"formula": "C", "space_group": "Fd-3m", "property": "relaxed structure and ground state", "method": {"name": "BEEF-vdW", "program": "VASP 6.6.1", "in_general": "The crystal is relaxed with density functional theory in VASP, a plane-wave PAW code, using BEEF-vdW, a nonlocal van der Waals functional that was trained on molecules, solids and surfaces, with spin. DFT starts from a learned potential's guess (PET-MAD or PET-OMat) where that lies near the starting structure, and from the starting structure too where the guess goes far. A few collinear magnetic orders are tried wherever a moment survives, and the relaxation keeps the starting symmetry unless such an order lowers it. All this is at 0 K, for perfectly ordered crystals, without zero-point energy, spin–orbit coupling or a Hubbard U. VASP gives the energies, forces and stresses, and our own optimiser moves the atoms and the cell, with the stress corrected for the finite cutoff."}, "values": {"volume_Å3_per_atom": 5.69, "density_g_per_cm3": 3.51, "formation_energy_eV_per_atom": 0.134, "band_gap_eV": 4.29, "least_direct_gap_eV": 5.67, "magnetic_order": "none"}, "structure": {"origin_choice": 2, "cell": {"a": 3.57}, "sites": [["C", "8a", 0.125, 0.125, 0.125]], "relaxed_in": "BEEF-vdW", "starting_structure": "a measured one from the Crystallography Open Database", "before_relaxation": {"space_group": "Fd-3m", "origin_choice": 2, "cell": {"a": 3.567}, "sites": [["C", "8a", 0.125, 0.125, 0.125]]}}, "measured": ["Measured at 293 K: a = 3.567 Å (Houben et al., Journal of Applied Crystallography, 2023; COD 2300702). The relaxed volume is 0.2% larger."], "notes_on_the_results": {"notes": ["Relaxed C: space group Fd-3m, 2 atoms in the primitive cell, 5.69 Å³ per atom, 3.51 g/cm³", "Neighbours: C has 4 C at 1.55 Å.", "Formation energy: 0.134 eV per atom, from graphite (space group P6_3/mmc).", "Magnetism: no moments survive from a start with parallel spins.", "Band gap (BEEF-vdW): 4.29 eV, indirect, from Γ to a point near k = (0.71, 0, 0). The least direct gap is 5.67 eV, at Γ. Here k is in the reciprocal axes of the conventional cell."]}, "run_times": {"this_calculation": ["VASP, BEEF-vdW single point, 2 runs (2 atoms): 8 s (7×7×7 k-mesh, spin-polarised, light settings) and 13 s (12×12×12 k-mesh) on 16 vCPUs (AMD EPYC).", "The learned potential PET-OMat, finite-difference Hessian to precondition DFT's relaxation (2 atoms): 9 s on 4 vCPUs (AMD EPYC).", "VASP, BEEF-vdW relaxation (2 atoms, 7×7×7 k-mesh, 3 steps): 13 s on 16 vCPUs (AMD EPYC).", "VASP, BEEF-vdW single point with band energies (2 atoms, 9×9×9 k-mesh, bands at 154 k-points): 12 s on 16 vCPUs (AMD EPYC).", "Together these used 13 vCPU-minutes."]}}